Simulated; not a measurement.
{"material": "Pm-3n Mo₃Ga(100) on P6/mmm TaB₂(10-12)", "family": "joints between two conductors", "design": {"substrate": "TaB2", "film": "Mo3Ga", "fit": 1}, "method": "One abrupt interface between two stoichiometric slabs in vacuum, at 0 K, with the film strained to the substrate. Indices are on the axes of each space group's standard setting. Each crystal was relaxed beforehand in r²SCAN+rVV10 in VASP. The learned potential PET-MAD ranked its faces and endings, and with D3 chose the arrangement, and but for magnetic metals and some other magnets set the film's thinning and inner displacements and each slab's far face, which DFT holds as they are. r²SCAN+rVV10 in our DFT code (PAW, 480 eV, dipole correction) relaxed up to 6 Å on each side of the interface, and the same atoms of each slab alone, for up to three pairs of endings. The values are those of the pair with the highest work of separation less the cost of its two cuts, which is the potential's less what the bare slabs gain in DFT.", "check_against_measurements": {"summary": "The works were compared with published values for 30 pairs. The 6 pairs of solid elements, whose values rest on estimated surface energies, were 0.27 J/m² off (root mean square), but the 24 of a metal on a carbide, nitride or boride, mostly measured as liquid drops and then raised by 28% (the median by which the solid metals' calculated surface energies exceed their liquids' measured surface tensions), were 1.3 J/m² too high on average, and their differences hardly beat predicting none (1.15 against 1.26 J/m²). The work functions of 41 faces, nearly all of elements, were 0.31 eV off, and 0.11 eV too low on average. Works between other compounds, and the distance, are unchecked. About a fifth of the library was added after this comparison: most of its magnets, ordered alloys and semimetals, every crystal of over 24 atoms, and those with Pr, Nd or a noble gas.", "properties": {"work of separation": {"bar": "missed, with an error in a change of 1.18 J/m², against a bar of 0.45 and 1.44 for predicting no change", "least_change_taken_as_resolved": "1.45 J/m²"}, "contact potential": {"bar": "missed, with an error in a change of 0.41 eV, against a bar of 0.30 and 0.82 for predicting no change", "least_change_taken_as_resolved": "0.45 eV"}}}, "warnings": ["Nothing tests how far the two crystals would react in time, or whether this interface could be grown. Other faces, endings or oxygen contents can give very different values."], "caution": "Some of these results are doubtful; see the notes after them.", "substrate": {"formula": "TaB2", "space_group": "P6/mmm", "lattice_lengths_A": [3.082, 3.082, 3.31], "face": "(10-12)", "cells_in_the_ending": 1, "outer_planes_before_relaxing": "Ta, B at 0.5 Å, B at 0.9 Å, Ta at 1.4 Å", "on_the_relaxed_bare_face": "each element's outermost atom lies at a depth of 0.0 Å for Ta and 0.0 Å for B", "bare_work_function_eV": 4.16}, "film": {"formula": "Mo3Ga", "space_group": "Pm-3n", "lattice_lengths_A": [4.935, 4.935, 4.935], "face": "(100)", "cells_in_the_ending": 1, "outer_planes_before_relaxing": "Mo, Mo₂Ga at 1.2 Å, Mo at 2.5 Å", "on_the_relaxed_bare_face": "each element's outermost atom lies at a depth of 0.0 Å for Mo and 0.9 Å for Ga", "note": "The lattice lengths are the unstrained crystal's, and the bare levels the strained film's.", "bare_work_function_eV": 4.13}, "fit": "4 cells of Mo₃Ga(100) on 5 of TaB₂(10-12), with [011] along [4-2-2-3], in 96.8 Å² and 200 atoms; the film is strained by +0.6% and −1.3% in the plane and +0.3% along its normal", "values": {"work_of_separation_J_per_m2": 4.08, "shortest_distance_across_A": 2.2, "contact_potential_eV": -0.03}, "standard_errors": {}, "definitions": {"work_of_separation_J_per_m2": "The energy to part the interface into two relaxed slabs, with the film still strained.", "shortest_distance_across_A": "The shortest distance between an atom of the substrate and one of the film.", "contact_potential_eV": "The film's work function less the substrate's, on the bare faces that join."}, "search": ["the learned potential PET-MAD, with D3's dispersion, relaxed 32 placings of 4 pairs of endings, and has a work of separation of 4.37 J/m² for this one", "TaB₂ ends, before relaxing and in one cell of its face, in Ta, B at 0.5 Å, B at 0.9 Å, Ta at 1.4 Å", "Mo₃Ga ends, before relaxing and in one cell of its face, in Mo, Mo₂Ga at 1.2 Å, Mo at 2.5 Å"], "other_endings": ["in the same DFT with TaB₂ ending in B, B at 0.5 Å, Ta at 0.9 Å, B at 1.4 Å, which ranks 0.32 J/m² behind: contact potential −0.85 eV and work of separation 3.85 J/m², with a bare work function of 4.98 eV for TaB₂ and Mo–B nearest across (its joined cell's furthest atom, of Mo, moved 1.70 Å; less sure, for a rearranged joined cell)", "in the same DFT with Mo₃Ga ending in Mo₂Ga, Mo at 1.2 Å, Mo₂Ga at 2.5 Å, which ranks 0.39 J/m² behind: contact potential +0.57 eV and work of separation 3.71 J/m², with a bare work function of 4.73 eV for Mo₃Ga and Mo–B nearest across (its joined cell's furthest atom, of Mo, moved 0.49 Å)"], "bonding": "shortest distance across 2.20 Å (Mo–B, the film's atom first); contacts within 1.17 times their covalent radii and 0.7 Å of both atoms' shortest: Mo–B 10.3 per nm² at 2.20–2.41 Å, Mo–Ta 17.6 per nm² at 2.61–3.36 Å, Ga–Ta 4.1 per nm² at 2.76–3.08 Å", "structure": {"cell_A": [[3.082, 6.281, 0.0], [-12.328, 6.281, 0.0], [0.0, 0.0, 36.0]], "symbols": "B B Ta B B Ta B B Ta B B Ta B B Ta B B Ta B B Ta B B Ta B B Ta B B Ta B B Ta B B Ta B B Ta B B Ta B B Ta B B Ta B B Ta B B Ta B B Ta B B Ta B B Ta B B Ta B B Ta B B Ta B B Ta B B Ta B B Ta B B Ta B B Ta B B Ta B B Ta B B Ta B B Ta B B Ta B B Ta B B Ta B B Ta B B Ta B B Ta B B Ta Mo Mo Ga Mo Mo Mo Ga Mo Mo Mo Ga Mo Mo Mo Ga Mo Mo Mo Ga Mo Mo Mo Ga Mo Mo Mo Ga Mo Mo Mo Ga Mo Mo Mo Ga Mo Mo Mo Ga Mo Mo Mo Ga Mo Mo Mo Ga Mo Mo Mo Ga Mo Mo Mo Ga Mo Mo Mo Ga Mo Mo Mo Ga Mo Mo Mo Ga Mo Mo Mo Ga Mo Mo Mo Ga Mo Mo Mo Ga Mo", "substrate_atoms": 120, "positions_from_the_learned_potential_A": [[-6.16, 10.73, 6.56], [-7.7, 11.52, 6.81], [-7.7, 9.26, 7.39], [-7.7, 6.8, 7.61], [-9.25, 7.55, 8.07], [-9.25, 5.21, 8.75], [-6.16, 9.07, 9.17], [-7.71, 9.86, 9.64], [-7.7, 7.48, 10.07], [-7.7, 11.4, 10.57], [-9.25, 12.16, 11.03], [-6.16, 9.77, 11.48], [-6.16, 7.38, 11.95], [-7.7, 8.13, 12.42], [-10.79, 5.74, 12.88], [-7.7, 9.64, 13.37], [-9.24, 10.41, 13.83], [-6.14, 8.0, 14.3], [-9.26, 5.63, 14.75], [-7.7, 6.36, 15.22], [-7.72, 10.3, 15.7], [-7.71, 7.9, 16.06], [-9.26, 8.71, 16.62], [-9.3, 6.36, 16.95], [-6.16, 4.45, 6.56], [-7.7, 5.24, 6.81], [-4.62, 9.26, 7.39], [-4.62, 6.8, 7.61], [-6.16, 7.55, 8.07], [-6.16, 5.21, 8.75], [-3.08, 9.07, 9.17], [-4.62, 9.86, 9.64], [-4.62, 7.48, 10.07], [-7.7, 5.12, 10.57], [-9.25, 5.88, 11.03], [-6.16, 3.49, 11.48], [-3.08, 7.38, 11.96], [-4.62, 8.13, 12.42], [-7.7, 5.74, 12.9], [-4.62, 9.64, 13.38], [-6.17, 10.39, 13.83], [-3.1, 8.01, 14.3], [-6.16, 5.61, 14.81], [-4.62, 6.37, 15.28], [-7.73, 4.01, 15.7], [-4.62, 7.9, 16.19], [-6.17, 8.65, 16.62], [-6.15, 6.3, 17.13], [-3.08, 4.45, 6.56], [-4.62, 5.24, 6.81], [-4.62, 2.97, 7.39], [-1.54, 6.8, 7.61], [-3.08, 7.55, 8.07], [-3.08, 5.21, 8.75], [-3.08, 2.79, 9.17], [-4.62, 3.58, 9.64], [-1.54, 7.48, 10.07], [-4.62, 5.12, 10.57], [-6.16, 5.88, 11.03], [-3.08, 3.49, 11.48], [-0.0, 7.39, 11.96], [-1.54, 8.13, 12.43], [-4.63, 5.75, 12.91], [-4.63, 3.36, 13.37], [-6.17, 4.11, 13.85], [-3.08, 1.76, 14.3], [-3.09, 5.64, 14.77], [-1.53, 6.41, 15.22], [-4.6, 4.01, 15.69], [-1.52, 7.94, 16.12], [-3.1, 8.69, 16.58], [-3.02, 6.31, 17.06], [-9.24, 10.73, 6.56], [1.54, 5.24, 6.81], [-10.79, 9.26, 7.39], [-10.79, 6.8, 7.61], [0.0, 1.27, 8.07], [-9.25, 11.49, 8.75], [-9.25, 9.07, 9.17], [1.54, 3.58, 9.64], [-10.79, 7.48, 10.07], [1.54, 5.12, 10.57], [0.0, 5.88, 11.03], [-9.25, 9.77, 11.48], [-9.24, 7.38, 11.95], [-10.79, 8.14, 12.42], [1.55, 5.75, 12.89], [1.55, 3.37, 13.37], [0.01, 4.14, 13.81], [-9.24, 8.02, 14.27], [-9.25, 11.95, 14.76], [-10.81, 6.44, 15.18], [1.55, 4.05, 15.67], [-10.78, 7.98, 16.16], [0.04, 2.46, 16.52], [-0.07, 0.21, 16.98], [0.0, 4.45, 6.56], [-1.54, 5.24, 6.81], [-1.54, 2.97, 7.39], [1.54, 6.8, 7.61], [0.0, 7.55, 8.07], [0.0, 5.21, 8.75], [0.0, 2.79, 9.17], [-1.54, 3.58, 9.64], [-1.54, 1.2, 10.07], [-1.54, 5.12, 10.57], [-3.08, 5.88, 11.03], [0.0, 3.49, 11.48], [-0.0, 1.11, 11.94], [-1.54, 1.85, 12.41], [-1.54, 5.75, 12.9], [-1.54, 3.37, 13.34], [-3.09, 4.13, 13.82], [-0.01, 1.76, 14.27], [0.01, 5.66, 14.74], [1.53, 6.45, 15.19], [-1.52, 4.05, 15.6], [-1.55, 1.77, 16.22], [-3.04, 2.48, 16.74], [0.04, 6.38, 17.0], [-9.17, 7.32, 29.09], [-9.95, 9.69, 29.09], [-7.25, 9.29, 29.44], [-6.48, 6.93, 28.23], [-8.4, 8.9, 26.89], [-6.11, 9.68, 26.88], [-8.79, 6.15, 26.79], [-6.48, 6.93, 25.66], [-9.17, 7.32, 24.42], [-9.95, 9.68, 24.42], [-7.25, 9.29, 24.42], [-6.46, 6.93, 23.12], [-8.4, 8.89, 21.96], [-6.04, 9.74, 22.22], [-8.72, 6.14, 21.98], [-6.43, 6.92, 20.44], [-9.39, 7.17, 19.71], [-9.97, 9.58, 19.56], [-6.58, 9.5, 19.9], [-7.72, 8.24, 18.21], [-3.0, 4.18, 29.09], [-3.79, 6.55, 29.09], [-1.08, 6.15, 29.44], [-0.32, 3.79, 28.23], [-2.23, 5.76, 26.89], [0.06, 6.53, 26.88], [-2.63, 3.01, 26.79], [-0.32, 3.79, 25.66], [-3.01, 4.18, 24.42], [-3.79, 6.54, 24.42], [-1.09, 6.15, 24.42], [-0.32, 3.79, 23.18], [-2.24, 5.74, 21.95], [0.06, 6.55, 21.92], [-2.63, 3.0, 21.92], [-0.32, 3.78, 20.69], [-3.02, 4.18, 19.48], [-3.83, 6.63, 19.6], [-1.16, 6.14, 19.44], [-0.57, 3.79, 18.19], [1.62, 5.75, 29.09], [-2.25, 1.84, 29.09], [0.46, 1.43, 29.44], [-8.02, 11.64, 28.23], [-0.69, 1.05, 26.89], [-10.73, 8.1, 26.88], [2.0, 4.58, 26.79], [-8.02, 11.64, 25.66], [1.61, 5.75, 24.42], [-2.25, 1.83, 24.42], [0.45, 1.44, 24.42], [-8.03, 11.65, 23.21], [-0.72, 1.03, 21.96], [-10.73, 8.12, 22.0], [1.99, 4.57, 21.96], [-8.03, 11.62, 20.76], [1.59, 5.66, 19.45], [-2.26, 1.79, 19.45], [0.37, 1.4, 19.49], [-7.99, 11.03, 18.38], [-4.54, 8.89, 29.09], [-8.41, 4.98, 29.09], [-5.71, 4.58, 29.44], [-1.86, 8.5, 28.23], [-6.86, 4.19, 26.89], [-4.57, 4.96, 26.88], [-4.17, 7.72, 26.79], [-1.86, 8.5, 25.66], [-4.55, 8.89, 24.42], [-8.41, 4.97, 24.42], [-5.71, 4.58, 24.42], [-1.86, 8.51, 23.19], [-6.84, 4.2, 21.92], [-4.55, 4.96, 21.94], [-4.2, 7.75, 21.95], [-1.88, 8.49, 20.74], [-4.56, 8.75, 18.34], [-8.14, 5.13, 19.2], [-5.64, 4.52, 19.34], [-1.65, 8.51, 18.26]], "relaxed_positions_A": [[-6.16, 10.73, 6.56], [-7.7, 11.52, 6.81], [-7.7, 9.26, 7.39], [-7.7, 6.8, 7.61], [-9.25, 7.55, 8.07], [-9.25, 5.21, 8.75], [-6.16, 9.07, 9.17], [-7.71, 9.86, 9.64], [-7.7, 7.48, 10.07], [-7.7, 11.4, 10.57], [-9.25, 12.16, 11.03], [-6.16, 9.77, 11.48], [-6.16, 7.39, 11.96], [-7.7, 8.14, 12.42], [-10.79, 5.76, 12.88], [-7.7, 9.66, 13.38], [-9.23, 10.42, 13.84], [-6.14, 8.01, 14.31], [-9.26, 5.65, 14.77], [-7.69, 6.39, 15.25], [-7.73, 10.32, 15.71], [-7.7, 7.93, 16.1], [-9.25, 8.73, 16.61], [-9.29, 6.4, 16.97], [-6.16, 4.45, 6.56], [-7.7, 5.24, 6.81], [-4.62, 9.26, 7.39], [-4.62, 6.8, 7.61], [-6.16, 7.55, 8.07], [-6.16, 5.21, 8.75], [-3.08, 9.07, 9.17], [-4.62, 9.86, 9.64], [-4.62, 7.48, 10.07], [-7.7, 5.12, 10.57], [-9.25, 5.88, 11.03], [-6.16, 3.49, 11.48], [-3.08, 7.39, 11.96], [-4.62, 8.14, 12.42], [-7.7, 5.75, 12.91], [-4.62, 9.65, 13.38], [-6.16, 10.4, 13.85], [-3.08, 8.01, 14.31], [-6.16, 5.63, 14.83], [-4.61, 6.38, 15.29], [-7.74, 4.04, 15.7], [-4.62, 7.94, 16.23], [-6.14, 8.69, 16.65], [-6.14, 6.34, 17.15], [-3.08, 4.45, 6.56], [-4.62, 5.24, 6.81], [-4.62, 2.97, 7.39], [-1.54, 6.8, 7.61], [-3.08, 7.55, 8.07], [-3.08, 5.21, 8.75], [-3.08, 2.79, 9.17], [-4.62, 3.58, 9.64], [-1.54, 7.48, 10.07], [-4.62, 5.12, 10.57], [-6.16, 5.88, 11.03], [-3.08, 3.49, 11.48], [-0.0, 7.39, 11.97], [-1.54, 8.14, 12.42], [-4.63, 5.76, 12.9], [-4.64, 3.38, 13.37], [-6.17, 4.13, 13.86], [-3.09, 1.77, 14.28], [-3.09, 5.64, 14.79], [-1.53, 6.42, 15.24], [-4.61, 4.01, 15.65], [-1.52, 7.97, 16.13], [-3.09, 8.72, 16.61], [-3.03, 6.36, 17.06], [-9.24, 10.73, 6.56], [1.54, 5.24, 6.81], [-10.79, 9.26, 7.39], [-10.79, 6.8, 7.61], [0.0, 1.27, 8.07], [-9.25, 11.49, 8.75], [-9.25, 9.07, 9.17], [1.54, 3.58, 9.64], [-10.79, 7.48, 10.07], [1.54, 5.12, 10.57], [0.0, 5.88, 11.03], [-9.25, 9.77, 11.48], [-9.24, 7.39, 11.96], [-10.78, 8.15, 12.41], [1.55, 5.75, 12.9], [1.55, 3.39, 13.37], [0.02, 4.14, 13.83], [-9.23, 8.03, 14.25], [-9.24, 11.97, 14.78], [-10.79, 6.45, 15.19], [1.56, 4.07, 15.66], [-10.77, 8.02, 16.19], [0.04, 2.49, 16.56], [-0.05, 0.25, 16.99], [0.0, 4.45, 6.56], [-1.54, 5.24, 6.81], [-1.54, 2.97, 7.39], [1.54, 6.8, 7.61], [0.0, 7.55, 8.07], [0.0, 5.21, 8.75], [0.0, 2.79, 9.17], [-1.54, 3.58, 9.64], [-1.54, 1.2, 10.07], [-1.54, 5.12, 10.57], [-3.08, 5.88, 11.03], [0.0, 3.49, 11.48], [-0.0, 1.11, 11.95], [-1.54, 1.87, 12.41], [-1.55, 5.76, 12.9], [-1.54, 3.38, 13.36], [-3.09, 4.13, 13.83], [0.0, 1.78, 14.26], [0.01, 5.68, 14.77], [1.54, 6.46, 15.21], [-1.52, 4.06, 15.61], [-1.54, 1.81, 16.26], [-3.05, 2.51, 16.74], [0.04, 6.44, 17.02], [-9.18, 7.34, 29.16], [-9.96, 9.71, 29.16], [-7.26, 9.31, 29.51], [-6.49, 6.95, 28.3], [-8.41, 8.92, 26.96], [-6.12, 9.7, 26.95], [-8.8, 6.17, 26.86], [-6.49, 6.96, 25.73], [-9.19, 7.35, 24.49], [-9.96, 9.7, 24.49], [-7.26, 9.31, 24.49], [-6.46, 6.95, 23.18], [-8.41, 8.91, 22.0], [-6.05, 9.77, 22.29], [-8.73, 6.16, 22.05], [-6.44, 6.91, 20.46], [-9.38, 7.25, 19.76], [-9.97, 9.61, 19.63], [-6.51, 9.53, 19.96], [-7.73, 8.35, 18.26], [-3.01, 4.2, 29.16], [-3.8, 6.57, 29.16], [-1.09, 6.17, 29.51], [-0.33, 3.81, 28.3], [-2.24, 5.78, 26.96], [0.05, 6.56, 26.95], [-2.64, 3.03, 26.86], [-0.33, 3.81, 25.73], [-3.02, 4.21, 24.49], [-3.8, 6.56, 24.49], [-1.1, 6.17, 24.49], [-0.34, 3.81, 23.24], [-2.25, 5.79, 22.01], [0.06, 6.56, 21.98], [-2.65, 3.03, 21.97], [-0.34, 3.8, 20.78], [-2.97, 4.2, 19.47], [-3.81, 6.64, 19.64], [-1.14, 6.18, 19.49], [-0.4, 3.86, 18.3], [1.61, 5.77, 29.16], [-2.26, 1.86, 29.16], [0.45, 1.46, 29.51], [-8.03, 11.66, 28.3], [-0.7, 1.07, 26.96], [-10.74, 8.13, 26.95], [1.98, 4.6, 26.86], [-8.03, 11.67, 25.73], [1.6, 5.78, 24.49], [-2.26, 1.85, 24.49], [0.44, 1.46, 24.49], [-8.04, 11.67, 23.28], [-0.73, 1.06, 22.0], [-10.74, 8.13, 22.06], [1.98, 4.6, 22.02], [-8.0, 11.6, 20.85], [1.58, 5.66, 19.45], [-2.25, 1.81, 19.49], [0.37, 1.41, 19.52], [-7.99, 11.1, 18.47], [-4.56, 8.91, 29.16], [-8.42, 5.0, 29.16], [-5.72, 4.6, 29.51], [-1.87, 8.52, 28.3], [-6.87, 4.21, 26.96], [-4.58, 4.99, 26.95], [-4.18, 7.74, 26.86], [-1.87, 8.53, 25.73], [-4.56, 8.92, 24.49], [-8.42, 4.99, 24.49], [-5.72, 4.6, 24.49], [-1.87, 8.53, 23.25], [-6.84, 4.2, 21.95], [-4.55, 5.0, 21.99], [-4.21, 7.77, 22.02], [-1.89, 8.52, 20.79], [-4.49, 8.81, 18.4], [-8.13, 5.18, 19.24], [-5.61, 4.54, 19.41], [-1.63, 8.55, 18.29]], "largest_force_eV_per_A": 0.046}, "notes_on_the_results": {"warnings": ["The joined cell has rearranged, moving an atom of Mo in Mo₃Ga by 1.9 Å, and another search could end elsewhere."]}, "run_times": ["structure search with the learned potential PET-MAD and D3 (200 atoms): 407 s on 16 vCPUs (AMD EPYC).", "r²SCAN+rVV10 relaxation of a slab in our DFT code, 7 runs (80 to 200 atoms): 127 to 863 s each on 16 vCPUs (AMD EPYC, Intel Xeon).", "r²SCAN+rVV10 single point of a slab in our DFT code, 7 runs (80 to 200 atoms): 103 to 579 s each on 16 vCPUs (Intel Xeon)."]}